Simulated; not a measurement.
{"formula": "Mg5Ni6Sn", "space_group": "Cmmm", "property": "magnetic ground state among collinear orders", "method": {"name": "r²SCAN", "program": "dft", "known_error": "On metals of V to Ni other than oxides and halides in our tests, it told rightly whether a magnet has a net moment or is an antiferromagnet in 82 of 96, made strong magnets' net moments 14% too large on average, and gave moments to 13 of 22 that have no magnetic order. Its competing phases and elements may have used any of our builds. Put on one zero, their energies agreed within 0.13 meV per atom in nine of ten, but about one magnetic run in fifty ended in another state."}, "notes": ["The moments are spins alone, and a site's is that within a sphere whose radius is about 0.4 of its atom's shortest bond.", "A label such as Ni1 counts that element's sites, in the structure's order.", "The values with spin–orbit coupling rest on a further run, with no atom moved and the spins started along c. All the others leave it out.", "Moments that are too large can reverse the polarisation's sign, as they do in iron.", "In our tests r²SCAN made most magnetic metals' net moments too large, a few by over half. A weak moment can be several times too large, and even a large one may not be real."], "caution": "Some of these results are doubtful; see the notes after them.", "structure": {"cell": {"a": 4.287, "b": 12.868, "c": 6.075}, "sites": [["Mg", "2a", 0, 0, 0], ["Mg", "4i", 0, 0.3323, 0], ["Mg", "4j", 0, 0.3306, 0.5], ["Ni", "4l", 0, 0.5, 0.2517], ["Ni", "8n", 0, 0.1653, 0.2512], ["Sn", "2d", 0, 0, 0.5]], "relaxed_in": "r²SCAN", "starting_structure": "a calculated one from the Alexandria database"}, "values": {"magnetic_order": "ferromagnetic", "kind_of_order_is_decided_in_this_method": false, "net_moment_μB_per_formula_unit": 1.54, "magnetisation_T": 0.11, "site_moments_μB": {"Ni1": 0.26, "Ni2": 0.32}, "spin_polarisation_at_fermi_level_percent": -31, "with_spin_orbit": {"sizes_of_spin_moments_μB": {"Ni": 0.24}, "net_spin_moment_μB_per_formula_unit": 1.24}, "without_it_on_the_same_k_points": {"sizes_of_spin_moments_μB": {"Ni": 0.24}, "net_spin_moment_μB_per_formula_unit": 1.24}, "list_of_orders": [{"order": "parallel spins", "energy_meV_per_magnetic_atom": 0}, {"order": "no moments", "energy_meV_per_magnetic_atom": 2.4}]}, "ground_state": {"method": "r²SCAN", "program": "dft", "energy_above_hull_meV_per_atom": 54}, "notes_on_the_results": {"notes": ["By their coarse meshes of k-points, the list's energies can be several meV off.", "The polarisation is averaged over about 0.1 eV, and is negative since it favours the minority spin.", "The magnetic order is undecided, since the lowest states are too close to rank with confidence. One of them has no moments, and the values are for another. DFT often gives a metal weak moments that the real one lacks, so this one's may not be real.", "This is the lowest state found from 35 collinear starts. The list's distances and energies, per Ni, are from rougher runs with fewer k-points, on the structure relaxed from parallel spins. With the two compared states relaxed and with the full k-points, the best other state lies 1.9 meV per Ni higher."]}}